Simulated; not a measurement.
{"formula": "Ta2V3C4", "space_group": "C2/m", "property": "plasma frequency and Fermi velocity", "method": {"name": "r²SCAN", "program": "The DFT code and BoltzTraP2 26.3.1", "known_error": "In our tests on 28 metals, its plasma frequencies missed the measured ones by 13% in the median and were mostly too high, most of all in the magnets Fe and FeSn, at 1.7 and 2.6 times the measured."}, "notes": ["BoltzTraP2 interpolated the bands from 557 irreducible k-points. The sums over the Fermi surface are at 300 K, without spin–orbit coupling. The plasma frequency is Drude's, unscreened. All electrons are taken to have one mean free path λ, which isn't calculated. Correlations that make electrons heavier are left out."], "structure": {"cell": {"a": 9.868, "b": 3.013, "c": 7.311, "beta": 118.22}, "sites": [["Ta", "4i", 0.4016, 0, 0.6082], ["V", "2a", 0, 0, 0], ["V", "4i", 0.2138, 0, 0.818], ["C", "4i", 0.1984, 0, 0.2936], ["C", "4i", 0.3955, 0, 0.0953]], "relaxed_in": "r²SCAN", "starting_structure": "a calculated one from the Alexandria database"}, "values": {"plasma_frequency_eV": 3.84, "rms_fermi_velocity_1e5_m_per_s": 3.85, "resistivity_times_mean_free_path_1e-16_ohm_m2": 13.8, "lowest_plasma_frequency_eV": 3.34, "highest_plasma_frequency_eV": 4.25, "resistivity_times_mean_free_path_along_best_axis_1e-16_ohm_m2": 11.8, "resistivity_times_mean_free_path_along_worst_axis_1e-16_ohm_m2": 17.0}, "ground_state": {"method": "r²SCAN", "program": "dft", "energy_above_hull_meV_per_atom": 88, "magnetic_order": "none"}, "notes_on_the_results": {"notes": ["The plasma frequency is 4.25 eV along b, 3.88 at 8° from the normal to the ab plane and 3.34 at 8° from a, with a root mean square of 3.84. On their own k-mesh, these sums have 0.40 states per eV and atom at the Fermi level.", "The resistivity times λ is 11.8 × 10⁻¹⁶ Ω m² along b, 13.5 at 14° from the normal to the ab plane and 17.0 at 14° from a, with a harmonic mean of 13.8."]}, "run_times": {"this_property": ["r²SCAN single point with band energies, 3 runs (9 atoms, 480 k-points): from 8 s (bands at 320 k-points) to 11 s (bands at 557 k-points) on 16 vCPUs (AMD EPYC), summing to 30 s.", "BoltzTraP2, band interpolation and Boltzmann transport, 2 runs (9 atoms, 5 bands): 4 s (557 irreducible k-points) and 5 s (198 irreducible k-points) on 4 vCPUs (AMD EPYC).", "Together these used 8.6 vCPU-minutes."]}}